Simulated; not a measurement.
{"formula": "TlZrF5", "space_group": "P2_1/c", "property": "orbital make-up of the electronic states", "method": {"name": "r²SCAN, with Löwdin's projections of the states", "program": "our DFT code", "known_error": "In our tests on 61 crystals, our DFT code and VASP agreed within 0.05 eV on a centre and 1 point on a share nine times in ten, but another choice of orbitals often changes a share by 10 to 60% of itself, and typically moves a centre by 0.1 eV, or by 0.3 for an early metal's d and 0.7 for a metal's p."}, "notes": ["Our DFT code projects the states on free atoms' orbitals, made orthogonal by Löwdin's method, and our own script averages over energy, so counts and shares are approximate.", "A shell's centre is the mean energy of the middle 80% of its filled states, over all its element's atoms, and its marks are the means around their 10% and 90% points. Its count includes its share of the bonds, so a formally empty shell has one too.", "What a shell has below the lowest energy that is counted, as in the 2s bands of N, O and F, is left out, so its count can be short.", "Energies are from the valence-band top, and states are counted down to −12 eV, or −17 for Tl 6s. A shell may have gaps between its marks, so its centre is a mean and needn't be a level. Weight in a distant band can pull a mark far out, and the centre too.", "The shares of the highest filled and the lowest empty state are means over any states that are degenerate with them. Those within 0.3 eV can differ, since a flatter band nearby can outweigh that state.", "The rest of the states lies in shells that aren't named, such as most elements' outer s, or in no orbital, as between the atoms. Most metals' empty p shells aren't projected on, so their neighbours' counts and shares take in part of that weight.", "These states are calculated without spin–orbit coupling, which would split Tl 6p.", "The remaining notes are on the crystal's structure and ground state.", "The gap of a halide in r²SCAN is typically 25 to 35% too narrow, by our tests.", "With spin–orbit coupling a gap in r²SCAN is usually too narrow, so it needn't be nearer the real one than the gap without."], "values": {"filled_shells": {"Tl 6s": {"electrons_per_atom": 1.9, "centre_eV": -1.49, "lower_mark_eV": -4.2, "upper_mark_eV": -0.2}, "Tl 6p": {"electrons_per_atom": 0.4, "centre_eV": -2.88, "lower_mark_eV": -4.3, "upper_mark_eV": -1.1}, "Zr 4d": {"electrons_per_atom": 1.5, "centre_eV": -4.07, "lower_mark_eV": -5.1, "upper_mark_eV": -2.4}, "F 2p": {"electrons_per_atom": 5.6, "centre_eV": -2.73, "lower_mark_eV": -4.5, "upper_mark_eV": -1.5}}, "shares_within_0.3_eV_of_the_valence_band_top_percent": {"Tl 6s": 60, "F 2p": 37, "Tl 6p": 1, "Zr 4d": 1, "the rest": 1}, "shares_within_0.3_eV_of_the_conduction_band_bottom_percent": {"Tl 6p": 57, "Zr 4d": 31, "F 2p": 5, "Tl 6s": 1, "the rest": 7}, "shares_of_the_highest_filled_state_percent": {"Tl 6s": 58, "F 2p": 41, "the rest": 1}, "shares_of_the_lowest_empty_state_percent": {"Tl 6p": 77, "Zr 4d": 9, "F 2p": 3, "Tl 6s": 1, "the rest": 10}}, "structure": {"cell": {"a": 7.311, "b": 7.959, "c": 7.954, "beta": 114.89}, "sites": [["Tl", "4e", 0.0652, 0.0404, 0.3016], ["Zr", "4e", 0.4882, 0.6623, 0.66], ["F", "4e", 0.1955, 0.7073, 0.5974], ["F", "4e", 0.2195, 0.2081, 0.6687], ["F", "4e", 0.3219, 0.0079, 0.9353], ["F", "4e", 0.4811, 0.7106, 0.9314], ["F", "4e", 0.4943, 0.5647, 0.2083]], "relaxed_in": "r²SCAN", "starting_structure": "a measured one from the Crystallography Open Database"}, "ground_state": {"method": "r²SCAN", "program": "our DFT code", "energy_above_hull_meV_per_atom": 0, "magnetic_order": "none"}, "run_times": {"this_property": ["Our DFT code, r²SCAN single point with density of states (28 atoms, 4×4×4 k-mesh, 504-point k-mesh for the density of states): 58 s on 16 vCPUs (AMD EPYC)."]}}